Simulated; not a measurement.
{"material": "amorphous Tb₀.₈La₀.₂O₁.₅ on GaN", "family": "amorphous insulators on GaN and silicon carbide", "design": {"channel": "GaN", "host": "Tb", "guest": "La", "share": 0.2, "nitrogen": 0}, "what": "one cell of amorphous Tb₀.₈La₀.₂O₁.₅", "formula": "La8Tb32O60", "method": "Quenched from the melt with the learned potential PET-MAD, which also gave the vibrations, and relaxed with its cell in r²SCAN (our DFT code). The gap with vibrations is from one snapshot, so its difference from the gap at rest is noisy. A gap is at Γ. It passes over one filled level for every 20 anions, and up to as many empty ones that are spread over fewer than ten atoms. The optical permittivity is from r²SCAN in VASP.", "check_against_measurements": {"summary": "Barriers for holes were compared with 18 photoemission values from three groups, mostly of simple oxides on GaN. A change of insulator within one group's values was 0.63 eV off, against 1.03 eV for predicting no change, but among the metal oxides alone it was hardly better than predicting no change. Barriers for electrons failed the same check (1.6 eV off, no better than no change), and oxynitrides, the interface's own dipole and the other properties are unchecked.", "properties": {"barrier for holes": {"bar": "missed, with an error in a change of 0.63 eV, where 0.5 was allowed and predicting no change gives 1.03", "least_change_taken_as_resolved": "0.65 eV"}}, "failed": {"barrier for electrons": "an error in a change of 1.63 eV, against a bar of 0.50 and 1.60 for predicting no change"}}, "known_limit": "Against 12 measured cases on GaN and SiC, ten of this method's conduction edges were within about 0.8 eV, as often high as low. MgO's was about 3 eV too low, and that of an oxide of Al and Ti 1.5 eV too high. So a change in the barrier for electrons between insulators was no better than predicting none. Where our DFT code holds a lanthanide's 4f shell in the core, it uses pslibrary's PAW files with an added f projector. That projector was set by agreement with VASP, so a repeat in VASP isn't wholly independent.", "caveats": ["The learned potential treated Tb as Y. DFT has Tb with its 4f shell in the core, so the edges leave out any 4f levels.", "By our own rule, a cell is partly crystallised if its cations' strongest Bragg peak is over half a perfect crystal's. Glassy ones have 0.15 to 0.4 of it, and some lie between.", "The hybrid's gaps of these glasses can miss those of real films by about 2 eV either way. Silica's is 9.9 eV against a measured 8.9 (Afanas'ev and Stesmans, 2000), and MgO's barriers on GaN are 2.3 eV for holes and 0.1 for electrons, against a measured 1.2 and 2.8 (Supardan and colleagues, 2019)."], "quench_ps": 13.8, "partly_crystallised": false, "density_g_cm3": 7.222, "optical_permittivity_zz": 3.836, "gap_ev": {"r2scan": 3.616, "hse06": 4.587, "dielectric_dependent_pbe0": 5.413, "dielectric_dependent_pbe0_with_vibrations": 5.325}, "cations": {"La": {"anions_around": 6.25, "median_bond_angstrom": 2.438}, "Tb": {"anions_around": 5.906, "median_bond_angstrom": 2.291}}, "largest_force_left_ev_angstrom": 0.052, "structure_from_learned_potential": {"lattice_angstrom": [[11.759, 0.0, 0.0], [0.0, 11.759, 0.0], [0.0, 0.0, 11.759]], "sites_fractional": [["O", 0.3206, 0.8263, 0.7963], ["Tb", 0.6173, 0.335, 0.4948], ["O", 0.3802, 0.0806, 0.6831], ["O", 0.0364, 0.2475, 0.1119], ["Tb", 0.2105, 0.9011, 0.9432], ["Tb", 0.4545, 0.4719, 0.6925], ["O", 0.6774, 0.1876, 0.3911], ["Tb", 0.434, 0.2911, 0.2554], ["O", 0.602, 0.0528, 0.578], ["O", 0.0755, 0.7629, 0.9609], ["Tb", 0.0153, 0.1341, 0.9684], ["O", 0.1546, 0.1305, 0.4053], ["Tb", 0.679, 0.503, 0.1728], ["O", 0.0869, 0.7937, 0.6525], ["O", 0.3144, 0.4948, 0.0527], ["La", 0.2822, 0.8035, 0.3809], ["Tb", 0.7821, 0.0537, 0.491], ["Tb", 0.7254, 0.2153, 0.9701], ["O", 0.6928, 0.4062, 0.9947], ["Tb", 0.9283, 0.8609, 0.0335], ["O", 0.3856, 0.6347, 0.329], ["O", 0.9738, 0.4037, 0.3863], ["Tb", 0.7297, 0.9418, 0.8613], ["La", 0.025, 0.2457, 0.502], ["O", 0.4634, 0.464, 0.5042], ["O", 0.1506, 0.2936, 0.9019], ["O", 0.8905, 0.2631, 0.8941], ["O", 0.7174, 0.1233, 0.7961], ["O", 0.6804, 0.9592, 0.3379], ["Tb", 0.7138, 0.5798, 0.9124], ["Tb", 0.3008, 0.1403, 0.5175], ["O", 0.0818, 0.5049, 0.0964], ["La", 0.9597, 0.6901, 0.8012], ["O", 0.6022, 0.597, 0.7679], ["O", 0.9006, 0.8941, 0.7986], ["O", 0.6165, 0.9835, 0.0155], ["O", 0.6854, 0.5398, 0.5444], ["O", 0.8589, 0.4517, 0.1793], ["O", 0.8481, 0.03, 0.9998], ["Tb", 0.8631, 0.4953, 0.5217], ["Tb", 0.5439, 0.1731, 0.7354], ["Tb", 0.0008, 0.7549, 0.4849], ["La", 0.0471, 0.0297, 0.2748], ["O", 0.3229, 0.7461, 0.0432], ["O", 0.1841, 0.2345, 0.6392], ["O", 0.3421, 0.7453, 0.5513], ["Tb", 0.8139, 0.2888, 0.3039], ["O", 0.4422, 0.2292, 0.4394], ["Tb", 0.1922, 0.6126, 0.9812], ["Tb", 0.1395, 0.4023, 0.7404], ["O", 0.2607, 0.4985, 0.6293], ["O", 0.3929, 0.3188, 0.7822], ["O", 0.3775, 0.9729, 0.4503], ["O", 0.8611, 0.8809, 0.4916], ["O", 0.1265, 0.5774, 0.8115], ["O", 0.9096, 0.1337, 0.3677], ["O", 0.504, 0.4402, 0.1753], ["Tb", 0.4239, 0.6137, 0.1492], ["La", 0.2747, 0.4942, 0.4322], ["O", 0.8855, 0.6455, 0.3757], ["O", 0.8886, 0.5287, 0.8923], ["O", 0.6734, 0.4238, 0.3389], ["La", 0.4687, 0.3943, 0.9678], ["O", 0.6367, 0.6648, 0.2569], ["O", 0.5435, 0.2103, 0.9271], ["Tb", 0.6973, 0.7023, 0.6393], ["O", 0.3716, 0.5908, 0.8195], ["La", 0.4766, 0.7391, 0.8867], ["Tb", 0.2444, 0.6834, 0.6966], ["O", 0.3666, 0.2587, 0.0811], ["Tb", 0.5361, 0.0636, 0.3906], ["O", 0.7892, 0.7551, 0.9392], ["O", 0.9142, 0.1173, 0.6244], ["O", 0.8059, 0.3128, 0.5263], ["Tb", 0.4623, 0.0924, 0.0416], ["O", 0.2625, 0.3626, 0.2827], ["O", 0.0799, 0.9796, 0.0716], ["Tb", 0.9349, 0.4048, 0.0175], ["O", 0.7579, 0.2003, 0.1502], ["Tb", 0.5607, 0.5997, 0.4145], ["O", 0.8805, 0.6562, 0.6218], ["O", 0.9754, 0.3902, 0.6559], ["O", 0.6217, 0.3281, 0.6844], ["O", 0.1034, 0.8763, 0.3803], ["O", 0.5059, 0.1153, 0.2172], ["Tb", 0.7253, 0.0201, 0.1656], ["Tb", 0.199, 0.3438, 0.1052], ["Tb", 0.0137, 0.9686, 0.6891], ["Tb", 0.0015, 0.5415, 0.2727], ["O", 0.6089, 0.763, 0.4928], ["La", 0.4602, 0.8994, 0.6244], ["O", 0.1319, 0.631, 0.3937], ["O", 0.1153, 0.037, 0.8269], ["O", 0.5616, 0.609, 0.0224], ["O", 0.8586, 0.8807, 0.2027], ["Tb", 0.7562, 0.7912, 0.3437], ["Tb", 0.264, 0.1661, 0.8094], ["O", 0.6063, 0.8415, 0.7547], ["Tb", 0.8247, 0.2654, 0.7095], ["O", 0.3211, 0.0441, 0.9434]]}, "structure_after_r2scan": {"lattice_angstrom": [[11.873, 0.003, -0.001], [0.003, 11.537, -0.174], [-0.001, -0.174, 12.015]], "sites_fractional": [["O", 0.3163, 0.8218, 0.8009], ["Tb", 0.6141, 0.3323, 0.4931], ["O", 0.3815, 0.0779, 0.6804], ["O", 0.0317, 0.2621, 0.1046], ["Tb", 0.2124, 0.9022, 0.9486], ["Tb", 0.4541, 0.4698, 0.6933], ["O", 0.672, 0.1874, 0.3783], ["Tb", 0.4299, 0.2917, 0.2535], ["O", 0.6015, 0.0614, 0.5711], ["O", 0.075, 0.7638, 0.9582], ["Tb", 0.0156, 0.1372, 0.9689], ["O", 0.1519, 0.1202, 0.4122], ["Tb", 0.679, 0.5037, 0.1758], ["O", 0.0913, 0.797, 0.6482], ["O", 0.3161, 0.4999, 0.0572], ["La", 0.2776, 0.796, 0.3948], ["Tb", 0.7787, 0.0595, 0.4869], ["Tb", 0.7289, 0.2143, 0.9703], ["O", 0.705, 0.411, 0.998], ["Tb", 0.9307, 0.8613, 0.036], ["O", 0.3845, 0.6337, 0.3306], ["O", 0.9711, 0.3971, 0.3858], ["Tb", 0.7334, 0.9414, 0.8617], ["La", 0.0209, 0.2409, 0.5026], ["O", 0.4641, 0.4653, 0.5053], ["O", 0.1567, 0.2989, 0.9013], ["O", 0.8927, 0.2638, 0.8914], ["O", 0.7184, 0.1235, 0.7954], ["O", 0.6789, 0.9574, 0.3346], ["Tb", 0.7131, 0.5834, 0.9129], ["Tb", 0.3004, 0.1378, 0.5195], ["O", 0.0822, 0.5135, 0.0937], ["La", 0.9611, 0.6907, 0.7987], ["O", 0.5991, 0.5969, 0.7711], ["O", 0.9003, 0.8961, 0.7884], ["O", 0.6255, 0.9911, 0.0163], ["O", 0.6826, 0.5385, 0.5481], ["O", 0.8608, 0.4579, 0.1835], ["O", 0.8522, 0.0314, 0.0007], ["Tb", 0.8592, 0.4931, 0.5182], ["Tb", 0.5452, 0.1735, 0.7368], ["Tb", 0.9982, 0.7534, 0.4876], ["La", 0.0441, 0.0184, 0.278], ["O", 0.3235, 0.7518, 0.0417], ["O", 0.1781, 0.2229, 0.6442], ["O", 0.3522, 0.7331, 0.5575], ["Tb", 0.8136, 0.2915, 0.3029], ["O", 0.437, 0.2295, 0.4359], ["Tb", 0.1955, 0.6133, 0.9757], ["Tb", 0.1342, 0.3979, 0.7394], ["O", 0.2608, 0.4879, 0.6309], ["O", 0.4006, 0.3144, 0.782], ["O", 0.3762, 0.9672, 0.4544], ["O", 0.8619, 0.8839, 0.4808], ["O", 0.126, 0.5786, 0.8077], ["O", 0.906, 0.1312, 0.3616], ["O", 0.505, 0.441, 0.175], ["Tb", 0.4261, 0.6222, 0.152], ["La", 0.2786, 0.4897, 0.437], ["O", 0.8874, 0.6394, 0.3777], ["O", 0.8868, 0.5312, 0.8858], ["O", 0.6753, 0.4308, 0.344], ["La", 0.4675, 0.3977, 0.9696], ["O", 0.6298, 0.6689, 0.2583], ["O", 0.5476, 0.2134, 0.9283], ["Tb", 0.6976, 0.702, 0.6441], ["O", 0.3674, 0.5842, 0.8251], ["La", 0.4721, 0.7385, 0.8857], ["Tb", 0.2432, 0.682, 0.6962], ["O", 0.3676, 0.2602, 0.0791], ["Tb", 0.5313, 0.0593, 0.3859], ["O", 0.7925, 0.7606, 0.9356], ["O", 0.9122, 0.1174, 0.6231], ["O", 0.8024, 0.3026, 0.5232], ["Tb", 0.466, 0.0933, 0.0391], ["O", 0.259, 0.3644, 0.279], ["O", 0.0807, 0.9846, 0.0747], ["Tb", 0.9309, 0.4127, 0.018], ["O", 0.7544, 0.206, 0.1489], ["Tb", 0.56, 0.6028, 0.4175], ["O", 0.8794, 0.6575, 0.6209], ["O", 0.9719, 0.3906, 0.6512], ["O", 0.6226, 0.3284, 0.6814], ["O", 0.0991, 0.8624, 0.3708], ["O", 0.4927, 0.1085, 0.217], ["Tb", 0.7267, 0.0231, 0.1685], ["Tb", 0.1989, 0.3491, 0.1015], ["Tb", 0.0196, 0.9754, 0.6916], ["Tb", 0.0081, 0.5352, 0.2767], ["O", 0.6128, 0.7672, 0.5003], ["La", 0.4668, 0.8978, 0.6215], ["O", 0.133, 0.624, 0.4078], ["O", 0.1179, 0.0362, 0.834], ["O", 0.5604, 0.6106, 0.0229], ["O", 0.8611, 0.8803, 0.203], ["Tb", 0.761, 0.791, 0.3414], ["Tb", 0.2673, 0.1638, 0.8099], ["O", 0.6028, 0.8453, 0.7581], ["Tb", 0.8216, 0.2675, 0.7097], ["O", 0.3292, 0.0431, 0.9375]]}, "run_times": ["r²SCAN and HSE06 on the channel's crystal in our DFT code (4 atoms): 11 s on 16 vCPUs (Intel Xeon).", "melt, quench and vibrations of the glass with PET-MAD, 6 runs (100 atoms): 1,936 to 3,171 s each on 4 vCPUs (AMD EPYC).", "r²SCAN relaxation of the glass in our DFT code, 6 runs (100 atoms): 165 to 871 s each on 16 vCPUs (AMD EPYC, Intel Xeon).", "levels of the glass in our DFT code, once with HSE06 and twice with dielectric-dependent PBE0, 6 runs (100 atoms): 283 to 722 s each on 16 vCPUs (AMD EPYC, Intel Xeon).", "melt and quench of the insulator on the channel with PET-MAD, 10 runs (277 atoms): 1,294 to 1,531 s each on 16 vCPUs (AMD EPYC).", "r²SCAN relaxation of the stack in our DFT code, 10 runs (367 atoms): 445 to 1,188 s each on 16 vCPUs (AMD EPYC, Intel Xeon)."]}